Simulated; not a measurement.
{"formula": "LiSc(CN2)2", "space_group": "Pbcn", "property": "spin–orbit splittings at the band edges", "method": {"name": "r²SCAN with spin–orbit coupling", "program": "dft", "known_error": "In our tests on 11 semiconductors with no atom heavier than tellurium, r²SCAN's split-off energies were typically 5% under the measured ones (in Carrier and Wei, arXiv:cond-mat/0403409), while its gaps are usually too narrow, and its spin splittings have had only one test against measurement (Sakano et al., arXiv:1205.3005)."}, "notes": ["The bands, and so the gap, were made self-consistent with spin–orbit coupling, with no atom moved.", "The crystal has an inversion, which with time reversal keeps every level twofold, so no band's spins are split.", "Coordinates of k are in the reciprocal axes of the conventional cell.", "The remaining notes are on the crystal's structure and ground state.", "The gap in r²SCAN is typically 20 to 30% too narrow, by our tests."], "values": {"r²SCAN_gap_without_the_coupling_eV": 3.23, "r²SCAN_gap_with_the_coupling_eV": 3.23, "valence_top_at": "Γ", "conduction_bottom_at": "near k = (0.25, 0, 0)", "valence_spin_splitting_meV": 0, "valence_spin_splitting_coefficient_α_eV_Å": 0, "conduction_spin_splitting_meV": 0, "conduction_spin_splitting_coefficient_α_eV_Å": 0}, "structure": {"cell": {"a": 9.603, "b": 6.65, "c": 5.756}, "sites": [["Li", "4c", 0, 0.1138, 0.25], ["Sc", "4c", 0, 0.6324, 0.25], ["C", "8d", 0.2511, 0.1205, 0.5843], ["N", "8d", 0.1255, 0.1315, 0.5963], ["N", "8d", 0.1208, 0.3918, 0.072]], "relaxed_in": "r²SCAN", "starting_structure": "a guess, made by putting other elements into another crystal's structure, and relaxing or resizing it with learned potentials"}, "ground_state": {"method": "r²SCAN", "program": "dft", "energy_above_hull_meV_per_atom": 0, "magnetic_order": "none"}, "notes_on_the_results": {"notes": ["Without the coupling, neither edge is a threefold level that lies clear of the other bands, so no split-off energy is given."]}, "run_times": {"this_property": ["r²SCAN+SOC single point with band energies (32 atoms, 24 k-points, with a search for the band edges over many further k-points): 13 s on 16 vCPUs (AMD EPYC)."]}}